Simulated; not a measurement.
{"formula": "C12H26S2", "space_group": "P-1", "property": "refractive index and optical absorption", "method": {"name": "r²SCAN+rVV10 by independent particles, moved to HSE06's gap, without excitons, local fields, phonons or spin–orbit coupling", "program": "dft", "known_error": "In our tests on three crystals of molecules or rare-gas atoms the refractive index was 6 to 9% too high, partly because their relaxed cells are denser than the measured ones."}, "notes": ["The onsets rest on HSE06's gap, which is too narrow in such crystals, and leave out excitons, which lower a real edge and so take back much of that error, or reverse it. In our two tests, that gap lay 0.3 and 0.4 eV above the measured edge of absorption.", "Coordinates of k are in the reciprocal axes of the conventional cell.", "The remaining notes are on the crystal's structure and ground state.", "In a crystal of molecules, the gap in r²SCAN+rVV10 was typically 35 to 45% narrower than by G₀W₀ in our tests."], "structure": {"cell": {"a": 3.969, "b": 5.205, "c": 15.419, "alpha": 85.18, "beta": 87.43, "gamma": 87.89}, "sites": [["C", "2i", 0.0358, 0.4442, 0.2156], ["C", "2i", 0.0713, 0.3038, 0.7456], ["C", "2i", 0.1743, 0.4918, 0.1224], ["C", "2i", 0.2143, 0.3427, 0.6523], ["C", "2i", 0.3092, 0.09, 0.6129], ["C", "2i", 0.4538, 0.1265, 0.5197], ["H", "2i", 0.0177, 0.4191, 0.9203], ["H", "2i", 0.029, 0.452, 0.6118], ["H", "2i", 0.1464, 0.8209, 0.2522], ["H", "2i", 0.1782, 0.6837, 0.7827], ["H", "2i", 0.0689, 0.0705, 0.0805], ["H", "2i", 0.0866, 0.9704, 0.6149], ["H", "2i", 0.2283, 0.3414, 0.2553], ["H", "2i", 0.2586, 0.198, 0.7864], ["H", "2i", 0.2704, 0.2373, 0.479], ["H", "2i", 0.3836, 0.6235, 0.1186], ["H", "2i", 0.4361, 0.4631, 0.6501], ["H", "2i", 0.3227, 0.7549, 0.4823], ["H", "2i", 0.4931, -0.0198, 0.6538], ["S", "2i", 0.3527, 0.206, 0.0747]], "relaxed_in": "r²SCAN+rVV10", "starting_structure": "a measured one from the Crystallography Open Database"}, "values": {"refractive_index_at_long_wavelengths": 1.67, "electronic_permittivity": 2.79, "refractive_index_at_589_nm": 1.69, "refractive_index_at_589_nm_by_polarisation": {"at 36° from c": 1.67, "at 20° from a": 1.67, "at 29° from b": 1.72}, "birefringence_at_long_wavelengths": 0.052, "birefringence_at_589_nm": 0.055, "abbe_number": 53, "onset_of_direct_absorption_at_1_per_μm_eV": 5.88, "onset_above_band_gap_eV": 0.22, "onset_of_direct_absorption_at_10_per_μm_eV": 7.07, "direct_absorption_at_589_nm_per_μm": 0, "efficiency_of_an_ideal_solar_cell_0.5_μm_thick_by_direct_absorption_percent": 0.0}, "ground_state": {"method": "r²SCAN+rVV10", "program": "dft", "energy_above_hull_meV_per_atom": 40, "magnetic_order": "none"}, "notes_on_the_results": {"notes": ["Every transition is moved up by 0.98 eV, which makes the least direct gap 5.85 eV, as in HSE06. The band gap in HSE06 is 5.66 eV, and without phonons nothing is absorbed between the two.", "The transition across r²SCAN+rVV10's least direct gap, at the zone-boundary point k = (0.5, 0, 0.5), is weak: its Kane energy 2|p|²/m is 0.37 eV, as a mean over polarisations. The first transition at that point whose mean Kane energy is 1 eV or more lies 1.74 eV higher.", "Some polarisation reaches 1 per μm at 5.85 eV, and at 5.95 eV all of them do, a spread of 0.10 eV. The first polarisation lies at 40° from c and the last at 53° from a, 82° apart.", "Up to 13 eV, the mean ε₂, smoothed by 0.1 eV, has a peak of 2.4 at 8.9 eV.", "The remaining notes are on the crystal's structure and ground state.", "Its volume ends 11% smaller than in the measured structure from which it began. The calculation leaves out thermal and zero-point expansion."]}, "run_times": {"this_property": ["HSE06 single point with band energies (40 atoms, 18 k-points, bands at 7 k-points): 16 s on 16 vCPUs (AMD EPYC).", "r²SCAN+rVV10 single point with independent-particle optics (40 atoms, 60 k-points, 30-point k-mesh for the optics, 129 bands, k·p interpolation between the k-points): 21 s on 16 vCPUs (AMD EPYC).", "r²SCAN+rVV10 single point with independent-particle optics (40 atoms, 60 k-points, 1 k-point for the optics, 61 empty bands): 14 s on 16 vCPUs (AMD EPYC).", "Together these used 14 vCPU-minutes."]}}